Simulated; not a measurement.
{"formula": "CsHoCoSe3", "space_group": "Cmcm", "property": "effective masses", "method": {"name": "r²SCAN+rVV10 without spin–orbit coupling or phonons, as the bare bands' conductivity masses, averaged over each edge's carriers at 300 K", "program": "Our DFT code and BoltzTraP2 26.3.1", "known_error": "We have no test on magnets, whose masses depend strongly on the functional."}, "notes": ["A carrier's mass is the harmonic mean over directions.", "The distance to the next band is the least at one k-point, among the states within 0.1 eV of the edge.", "Real 4f levels, which are left out, can lie within the gap, and then take the place of a band edge.", "The moments are held in their order, which a real crystal may have lost at 300 K. Another order, even of nearly the same energy, can halve or double a heavy mass.", "Values are capped at 50 mₑ. A heavier mass is only rough, and the interpolation's noise can make it far too light.", "The remaining notes are on the crystal's structure and ground state.", "Ho is calculated as trivalent, with its 4f electrons held in the core, so their moment and levels are left out. Its PAW file is pslibrary's, regenerated with an added f projector that was set by agreement with VASP.", "r²SCAN's large moments can open a gap in a chalcogenide or pnictide of Fe, Co or Ni that is really a metal, as FeSe is, though a real gap may also be over twice as wide.", "r²SCAN+rVV10 can choose the wrong magnetic order, or give one to a crystal that really has none."], "caution": "Some of these results are doubtful; see the notes after them.", "values": {"electron_mass_mₑ": 2.8, "electron_masses_by_direction_mₑ": {"along c": 1.4, "along a": 3.4, "along b": "over 50"}, "electron_density_of_states_mass_mₑ": 6.3, "effective_density_of_conduction_states_at_300_K_per_cm3": 3.9e+20, "distance_to_the_next_conduction_band_of_its_spin_eV": 0.0, "hole_mass_mₑ": 0.94, "hole_masses_by_direction_mₑ": {"along c": 0.52, "along a": 0.79, "along b": 47}, "hole_density_of_states_mass_mₑ": 2.4, "effective_density_of_valence_states_at_300_K_per_cm3": 9.2e+19, "distance_to_the_next_valence_band_of_its_spin_eV": 0.12}, "structure": {"cell": {"a": 4.074, "b": 15.809, "c": 10.758}, "sites": [["Cs", "4c", 0, 0.2598, 0.25], ["Ho", "4a", 0, 0, 0], ["Co", "4c", 0, 0.5356, 0.25], ["Se", "4c", 0, 0.9468, 0.25], ["Se", "8f", 0, 0.3824, 0.5618]], "relaxed_in": "r²SCAN+rVV10", "starting_structure": "a calculated one from the Materials Project"}, "ground_state": {"method": "r²SCAN+rVV10", "program": "our DFT code", "energy_above_hull_meV_per_atom": 0, "magnetic_order_without_4f_moments": "antiferromagnetic"}, "notes_on_the_results": {"notes": ["Electrons: 1.35 mₑ along c, 3.35 along a and 64 along b, with a harmonic mean of 2.84. Their density-of-states mass, with all bands and valleys, is 6.27 mₑ. At the edge's own wavevector, the next band of its spin lies 0.36 eV higher. Among the states within 0.1 eV of the edge, that vertical distance falls to zero.", "HSE06 puts a band edge in another valley, so the masses may differ from these.", "The gap of these bands, 0.98 eV, is well under HSE06's, 2.16, but HSE06 can overstate the gaps of such compounds, so either may be the nearer.", "The magnetic cell is twice as large as the crystal's primitive cell. That folds the bands, so the next band can be the same one, brought from another wavevector."]}, "run_times": {"this_property": ["Our DFT code, r²SCAN+rVV10 single point with band energies, 7 runs (24 atoms, 60 k-points, spin-polarised): from 50 s (bands at 1 k-point) to 4.2 min (bands at 320 k-points) on 16 vCPUs, summing to 19 min.", "BoltzTraP2, band interpolation and Boltzmann transport (24 atoms, 20 bands, 680 irreducible k-points): 33 s on 4 vCPUs (AMD EPYC).", "Together these used 5.2 vCPU-hours."]}}